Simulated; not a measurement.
{"formula": "LaAcCrN4", "space_group": "P2_1/m", "property": "effective masses", "method": {"name": "r²SCAN without spin–orbit coupling or phonons, as the bare bands' conductivity masses, averaged over each edge's carriers at 300 K", "program": "The DFT code and BoltzTraP2 26.3.1"}, "notes": ["A carrier's mass is the harmonic mean over directions.", "The distance to the next band is the least at one k-point, among the states within 0.1 eV of the edge.", "Coordinates of k are in the reciprocal axes of the conventional cell.", "The remaining notes are on the crystal's structure and ground state.", "The gap in r²SCAN is typically 20 to 30% too narrow, by our tests."], "caution": "Some of these results are doubtful; see the notes after them.", "values": {"electron_mass_mₑ": 1.6, "electron_masses_by_direction_mₑ": {"along b": 1.1, "at 12° from c": 1.5, "at 12° from the normal to the bc plane": 4.1}, "electron_density_of_states_mass_mₑ": 2.7, "effective_density_of_conduction_states_at_300_K_per_cm3": 1.1e+20, "conduction_bottom_at": "near k = (0.17, 0, −0.07)", "distance_to_the_next_conduction_band_eV": 0.4, "hole_mass_mₑ": 5.2, "hole_masses_by_direction_mₑ": {"along b": 3.4, "at 4° from a": 6.2, "at 4° from the normal to the ab plane": 8.3}, "hole_density_of_states_mass_mₑ": 11, "effective_density_of_valence_states_at_300_K_per_cm3": 9.4e+20, "valence_top_at": "near k = (0.44, 0, 0.2)", "distance_to_the_next_valence_band_eV": 0.0}, "structure": {"cell": {"a": 5.711, "b": 5.632, "c": 7.398, "beta": 109.56}, "sites": [["La", "2e", 0.2067, 0.25, 0.0267], ["Cr", "2e", 0.7762, 0.25, 0.2049], ["Ac", "2e", 0.2957, 0.25, 0.5698], ["N", "2e", 0.5657, 0.25, 0.3294], ["N", "2e", 0.6211, 0.25, 0.9616], ["N", "4f", 0.0315, 0.5081, 0.7344]], "relaxed_in": "r²SCAN", "starting_structure": "a calculated one from the Alexandria database"}, "ground_state": {"method": "r²SCAN", "program": "dft", "energy_above_hull_meV_per_atom": 51, "magnetic_order": "none"}, "notes_on_the_results": {"on_the_method": {"known_error": "We have no test on bands as narrow as its holes', whose masses depend strongly on the functional, and whose real carriers often hop as small polarons."}}, "run_times": {"this_property": ["r²SCAN single point with band energies, 5 runs (14 atoms, 48 k-points): from 14 s (bands at 78 k-points) to 37 s (bands at 281 k-points) on 16 vCPUs (Intel Xeon), summing to 2.5 min.", "r²SCAN single point with band energies (14 atoms, 48 k-points, bands at 1 k-point): 20 s on 4 vCPUs (Intel Xeon).", "BoltzTraP2, band interpolation and Boltzmann transport (14 atoms, 6 bands, 579 irreducible k-points): 7 s on 4 vCPUs (AMD EPYC).", "Together these used 42 vCPU-minutes."]}}